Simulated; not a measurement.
{"formula": "FeO(OH)", "space_group": "Pnma", "property": "band gap and magnetic moments under pressure", "method": {"name": "r²SCAN+U (U = 2.5 eV on Fe), from cells of slightly less and more volume with the shape and atoms relaxed, at 0 K", "program": "dft", "known_error": "In our tests of r²SCAN on nine mostly stiff crystals without moments, the gap's dE/d ln V was on average 1.0 eV from the measured one and its dE/dP 7 meV per GPa, though a soft crystal's error per GPa can be many times that, and those tests say nothing of a magnet's slopes."}, "notes": ["The remaining notes are on the crystal's structure and ground state.", "In our tests on oxides, the gap in r²SCAN with a U missed measured ones by 0.5 eV on average, and was about as often too wide as too narrow.", "r²SCAN+U can choose the wrong magnetic order, or give one to a crystal that really has none."], "structure": {"cell": {"a": 9.986, "b": 3.027, "c": 4.615}, "sites": [["Fe", "4c", 0.1464, 0.25, 0.0522], ["O", "4c", 0.3013, 0.25, 0.8001], ["O", "4c", 0.4458, 0.25, 0.3038], ["H", "4c", 0.414, 0.25, 0.1021]], "relaxed_in": "r²SCAN+U (U = 2.5 eV on Fe)", "starting_structure": "a measured one from the Crystallography Open Database"}, "values": {"gap_slope_with_pressure_meV_per_GPa": -11.4, "gap_slope_with_log_volume_eV": 1.37, "least_direct_gap_slope_with_log_volume_eV": 1.37, "log_moment_slope_with_log_volume": 0.05, "hydrostatic_bulk_modulus_GPa": 120}, "measured": ["The measured bulk modulus is 112.3 GPa, by diffraction under pressure, on a powder (Wiethoff et al., Physics and Chemistry of Minerals, 2017).", "A bulk modulus that is fitted to volumes under pressure depends on how fast the fit lets it rise with pressure, and can be off by several per cent. At room temperature it also tends to lie below its value at 0 K.", "Measured: bulk modulus 129 GPa (goethite, powder, 298 K, synchrotron XRD).", "Measured: bulk modulus 111 GPa (compression to 24.5 GPa at room temperature)."], "ground_state": {"method": "r²SCAN+U", "program": "dft", "energy_above_hull_meV_per_atom": 0, "band_gap_eV": 2.31, "magnetic_order": "antiferromagnetic"}, "notes_on_the_results": {"notes": ["With 2% less and more volume (steps of 0.02 in ln V), and the shape and atoms relaxed, in the same magnetic order, the pressure changes by +2.53 and −2.26 GPa, which is a bulk modulus of 120 GPa. Each 1% of volume changes a by 0.24%, b by 0.25% and c by 0.51%.", "The r²SCAN+U gap changes by −28 meV when squeezed and by +27 meV when stretched, so dE/d ln V is 1.37 eV and dE/dP is −11.4 meV per GPa.", "The gap stays direct, so the least direct gap has nearly the same slope.", "The integral of the spin density's size, which is 1.13 μB per atom, changes by −0.12% when squeezed and by +0.10% when stretched, so d ln m/d ln V is 0.05."]}, "run_times": {"this_property": ["r²SCAN+U relaxation in a fixed cell, 6 runs (16 atoms, 288 k-points, spin-polarised): from 19 s (1 step) to 60 s (6 steps) on 16 vCPUs (AMD EPYC), summing to 3.9 min.", "r²SCAN+U single point with band energies, 3 runs (16 atoms, 288 k-points, bands at 57 k-points, spin-polarised): 19 to 22 s each on 16 vCPUs (AMD EPYC), summing to 60 s.", "Together these used 79 vCPU-minutes."]}}